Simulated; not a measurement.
{"formula": "Ag2AlAsS4", "space_group": "P1", "property": "dielectric response", "method": {"name": "r²SCAN perturbation theory, at 0 K", "program": "dft", "known_error": "In our tests against measurements, in r²SCAN, electronic permittivities over 5, in transition metals' compounds, were typically 16% too high (12 crystals), and static ones under 20 in those compounds were 13% off (10, mostly measured at room temperature)."}, "notes": ["The indices and the reflectance, at normal incidence, hold well below the gap and above the vibrations, and the polarisability is by Clausius and Mossotti's relation. A single permittivity is a mean over directions, and the single index and the reflectance follow from the mean electronic permittivity. The principal indices are listed lowest first, and the birefringence is their spread.", "Tensors have x along a and y in the plane of a and b, and a Born tensor is that of the atom at its site's listed position, with a row for each direction of the field. An element's sites are numbered in the structure's order.", "The listed frequencies are harmonic, at Γ and transverse, with each degenerate set given once. Stability away from Γ wasn't calculated.", "The static permittivity is for a cell that keeps its shape, so it leaves out any part from a piezoelectric strain.", "The remaining notes are on the crystal's structure and ground state.", "r²SCAN puts Cu's and Ag's filled d levels too high, so such a compound's gap is typically 0.6 to 1.1 eV too narrow, and can close."], "caution": "Some of these results are doubtful; see the notes after them.", "structure": {"cell": {"a": 5.193, "b": 6.283, "c": 6.364, "alpha": 71.73, "beta": 67.52, "gamma": 88.49}, "sites": [["Ag", "1a", 0, 0, 0], ["Ag", "1a", 0.1957, 0.6367, 0.5636], ["Al", "1a", 0.4594, 0.4961, 0.0044], ["As", "1a", 0.6971, 0.2619, 0.4622], ["S", "1a", 0.1368, 0.186, 0.2536], ["S", "1a", 0.3862, 0.8097, 0.7777], ["S", "1a", 0.6532, 0.6141, 0.2235], ["S", "1a", 0.8047, 0.3361, 0.7593]], "relaxed_in": "r²SCAN", "starting_structure": "a calculated one from the Alexandria database"}, "values": {"static_permittivity": 11.0, "electronic_permittivity": 6.65, "ionic_permittivity": 4.39, "refractive_index": 2.58, "principal_refractive_indices": [2.494, 2.6, 2.642], "birefringence": 0.148, "reflectance_below_the_gap": 0.195, "electronic_polarisability_Å3_per_formula_unit": 28.3, "static_permittivity_tensor": [[9.66, -0.98, 0.68], [-0.98, 11.4, -1.7], [0.68, -1.7, 12.0]], "electronic_permittivity_tensor": [[6.25, 0.05, 0.12], [0.05, 6.76, -0.04], [0.12, -0.04, 6.96]], "born_charges_e": [{"site": "Ag1", "mean": 1.05, "tensor": [[0.95, 0.03, 0.09], [-0.06, 1.29, -0.06], [0.03, -0.03, 0.91]]}, {"site": "Ag2", "mean": 0.86, "tensor": [[0.85, 0.11, -0.05], [0.14, 0.9, 0.23], [-0.04, 0.18, 0.83]]}, {"site": "Al", "mean": 2.68, "tensor": [[2.67, 0.4, 0.05], [-0.67, 2.28, -0.17], [0.11, 0.27, 3.1]]}, {"site": "As", "mean": 2.68, "tensor": [[2.02, -0.7, 0.28], [-0.55, 2.81, -0.45], [-0.02, -0.43, 3.2]]}, {"site": "S1", "mean": -1.69, "tensor": [[-2.1, -0.21, 0.73], [0.34, -1.26, 0.02], [0.97, 0.02, -1.72]]}, {"site": "S2", "mean": -2.06, "tensor": [[-1.64, 0.13, -0.2], [0.24, -2.49, 0.82], [-0.22, 0.47, -2.06]]}, {"site": "S3", "mean": -1.86, "tensor": [[-1.52, 0.18, -0.67], [0.36, -2.08, 0.56], [-0.62, 0.58, -1.98]]}, {"site": "S4", "mean": -1.65, "tensor": [[-1.23, 0.06, -0.24], [0.19, -1.45, -0.94], [-0.21, -1.07, -2.28]]}], "infrared_active_frequencies_cm-1": [35, 37, 49, 53, 82, 104, 152, 170, 179, 186, 217, 230, 238, 266, 292, 302, 306, 350, 360, 400, 503], "permittivity_that_each_adds": [0.09, 0.67, 0.54, 0.1, 0.14, 0.08, 0.44, 0.05, 0.11, 0.27, 0.18, 0.02, 0.04, 0.3, 0.04, 0.23, 0.28, 0.1, 0.31, 0.2, 0.19], "other_optical_frequencies_cm-1": [], "highest_polar_longitudinal_frequency_cm-1": 526}, "ground_state": {"method": "r²SCAN", "program": "dft", "energy_above_hull_meV_per_atom": 104, "magnetic_order": "none"}, "notes_on_the_results": {"notes": ["The k-mesh may be coarse for the vibrations. It wasn't refined further, since a small error in their forces would change the static permittivity by under 4%.", "Of the 4.39 that the ions add to the mean permittivity, 0.67 comes from the vibration at 37 cm⁻¹ (kinetic energy 71% Ag and 18% S), 0.54 from that at 49 cm⁻¹ (65% Ag, 19% S and 11% As) and 0.44 from that at 152 cm⁻¹ (49% As, 36% S and 12% Al). The polar vibrations' mean frequency, weighted by what each adds and taken over inverse squares, is 72 cm⁻¹. That leaves out those under 37 cm⁻¹, which together add only 0.09.", "The lowest optical vibration's kinetic energy is 88% Ag, and the highest one's 62% Al and 38% S."]}, "run_times": {"this_property": ["r²SCAN DFPT Γ-point phonons, permittivity and Born charges with their ground state (8 atoms, 120 k-points, further k-points of its own for the field's response): 87 s on 16 vCPUs (Intel Xeon)."]}}